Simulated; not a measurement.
{"formula": "IrGe2", "space_group": "C2/m", "property": "surface energy and work function", "of": {"face": "(2 0 -1)", "termination": "Ge, with Ge at 0.28 Å and Ir at 0.81 Å beneath it as cut"}, "method": {"name": "r²SCAN on a slab", "program": "dft", "known_error": "In our r²SCAN tests, work functions were 0.2 eV too low on average and up to 0.7 (37 faces of 16 crystals), and five elements' mean surface energies within 21% of measurement; compounds' are untested."}, "notes": ["The surface stress is rough: in our test on one face of a metal, it went from 0.8 to 1.9 N/m with the mesh and the thickness.", "The cut breaks 8.7 Ir–Ge (2.57 Å) and 4.3 Ge–Ge (2.41 Å) bonds per nm², for the two new faces together.", "The slab is bare and stoichiometric. A learned potential (PET-OMat) chose its cut and starting positions, from which r²SCAN relaxed it. A reconstruction may have been missed, and no other thickness was tried.", "The values leave out spin–orbit coupling."], "structure": {"cell": {"a": 8.584, "b": 3.571, "c": 7.456, "beta": 120.45}, "sites": [["Ir", "4i", 0.1552, 0, 0.2022], ["Ge", "4i", 0.1569, 0, 0.5479], ["Ge", "4i", 0.4062, 0, 0.1104]], "relaxed_in": "r²SCAN", "starting_structure": "a calculated one from the Alexandria database", "slab": {"atoms": 24, "thickness_A": 17.1, "surface_cell": {"a": 3.57, "b": 6.69, "gamma": 105.5}}}, "values": {"surface_energy_J_per_m2": 1.02, "work_function_eV": 4.76, "tensile_surface_stress_averaged_over_directions_N_per_m": 1.3, "outer_atoms_move_out_from_slab_middle_A": {"Ge": 0.01}}, "ground_state": {"method": "r²SCAN", "program": "dft", "energy_above_hull_meV_per_atom": 39, "magnetic_order": "none"}, "run_times": {"this_property": ["The learned potential PET-OMat, first guess at the structure, which DFT may not use (6 atoms): 7 s on 4 vCPUs (AMD EPYC).", "The learned potential PET-OMat, screening and relaxations of candidate slabs, 3 runs (at most 112 atoms): from 63 s (1 face) to 2.5 min (13 faces) on 16 vCPUs, summing to 4.9 min.", "r²SCAN relaxation in a fixed cell, 4 runs (cell with vacuum): from 15 s (12 atoms, 121 k-points, 5 steps) to 51 s (36 atoms, 25 k-points, 7 steps) on 16 vCPUs (AMD EPYC), summing to 2.6 min.", "r²SCAN single point, 7 runs: from 16 s (12 atoms, 256 k-points, cell with vacuum) to 59 s (36 atoms, 56 k-points, cell with vacuum) on 16 vCPUs (AMD EPYC), summing to 4.4 min.", "Together these used 3.2 vCPU-hours.", "These runs were for 4 cuts of its faces together."]}}